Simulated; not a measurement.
{"formula": "YPdSb", "space_group": "F-43m", "property": "relaxed structure and formation energy", "method": {"name": "r²SCAN", "program": "dft", "known_error": "On compounds other than oxides and halides in our tests, it missed measured formation enthalpies by 0.06 eV per atom and volumes by 1.6% on average. Its competing phases and elements may have used one too. Put on one zero, their energies agreed within 0.13 meV per atom in nine of ten, but about one magnetic run in fifty ended in another state."}, "notes": ["A learned potential took the relaxation's first steps, and DFT finished it. No distortion of lower symmetry was looked for, except any that an order of spins or orbitals brings, so the crystal may be unstable against one.", "The values with spin–orbit coupling rest on a further run, with no atom moved. All the others leave it out.", "The hull is built from a list of measured and predicted phases of these elements, in the same method. Most of those were relaxed by a learned potential and then loosely by DFT, which in a few left the potential's cell as it was.", "In our tests the cohesive energies of 22 transition metals missed by 0.4 eV per atom on average, and a compound carries its elements' errors in proportion.", "The relaxed crystal is itself among the listed phases, one from the Materials Project."], "caution": "Some of these results are doubtful; see the notes after them.", "values": {"formation_energy_eV_per_atom": -1.244, "energy_above_hull_meV_per_atom": 0, "cohesive_energy_eV_per_atom": 4.83, "band_gap_eV": 0.29, "gap_is_direct": false, "least_direct_gap_eV": 1.12, "density_g_per_cm3": 7.41, "volume_Å3_per_atom": 23.69, "magnetic_order": "none", "formation_energy_with_spin_orbit_eV_per_atom": -1.241, "band_gap_with_spin_orbit_eV": 0.21, "least_direct_gap_with_spin_orbit_eV": 0.94, "dimensions_of_bonding": 3, "is_polar": false, "nearest_neighbours_Å": {"Pd–Sb": 2.85, "Y–Pd": 2.85}, "neighbours": {"Y": "4 Pd at 2.85 Å and 6 Sb at 3.29 Å", "Pd": "4 Sb at 2.85 Å and 4 Y at 2.85 Å", "Sb": "4 Pd at 2.85 Å and 6 Y at 3.29 Å"}, "lowest_mixture_of_other_formulas": [{"formula": "Y3Pd8Sb4", "space_group": "Fm-3m", "share_of_atoms": 0.455, "formation_energy_eV_per_atom": -0.885, "structure_is_from": "the Materials Project"}, {"formula": "YSb", "space_group": "Fm-3m", "share_of_atoms": 0.424, "formation_energy_eV_per_atom": -1.399, "structure_is_from": "the Materials Project"}, {"formula": "YPd3", "space_group": "Pm-3m", "share_of_atoms": 0.121, "formation_energy_eV_per_atom": -0.883, "structure_is_from": "the Materials Project"}], "energy_above_that_mixture_meV_per_atom": -141}, "structure": {"cell": {"a": 6.575}, "sites": [["Y", "4a", 0, 0, 0], ["Pd", "4c", 0.25, 0.25, 0.25], ["Sb", "4b", 0.5, 0.5, 0.5]], "relaxed_in": "r²SCAN", "before_relaxation": {"source": "a calculated one from the Materials Project", "space_group": "F-43m", "cell": {"a": 6.577}, "sites": [["Y", "4a", 0, 0, 0], ["Pd", "4c", 0.25, 0.25, 0.25], ["Sb", "4b", 0.5, 0.5, 0.5]]}}, "notes_on_the_results": {"notes": ["With a gap as narrow as this crystal's, r²SCAN can put the wrong valley lowest, as it does in Ge.", "The formation energy is relative to hcp Y (ferromagnetic in r²SCAN, unlike the real metal; the moments lower it by about 40 meV per atom), fcc Pd (ferromagnetic in r²SCAN, unlike the real metal; the moments lower it by about 10 meV per atom) and rhombohedral Sb.", "Learned potentials relaxed some other structures of this formula and put them higher, and DFT didn't calculate them. The nearest are in space groups P6_3mc and P6_3/mmc, and are estimated to lie about 70 and 105 meV per atom higher.", "No moments survive from a start with parallel spins.", "The band gap is indirect, from Γ to X. The least direct gap lies at a point near k = (0.1, 0.04, 0). Here k is in the reciprocal axes of the conventional cell.", "Without spin–orbit coupling, a narrow gap in r²SCAN of a compound of Sb, Te, Hg or Tl can be too wide as well as too narrow."]}, "run_times": {"relaxation_and_ground_state": ["r²SCAN single point, 5 runs (3 atoms): from 5 s (8×8×8 k-mesh) to 8 s (5×5×5 k-mesh, spin-polarised) on 4 vCPUs (AMD EPYC), summing to 30 s.", "r²SCAN relaxation (3 atoms, 7×7×7 k-mesh, 3 steps): 7 s on 4 vCPUs (AMD EPYC).", "r²SCAN single point with band energies, 6 runs (3 atoms, 7×7×7 k-mesh): from 4 s (bands at 5 k-points) to 11 s (bands at 72 k-points) on 4 vCPUs (AMD EPYC), summing to 36 s.", "r²SCAN+SOC single point with band energies (3 atoms, 6×6×6 k-mesh, bands at 10 k-points): 11 s on 4 vCPUs (AMD EPYC).", "Together these used 5.6 vCPU-minutes."]}}